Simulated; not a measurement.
{"step": "NiHCl* → NiCl* + H*", "face": "Ni(111)", "about": "Part of a network of reactions for the thermal atomic layer deposition of Ni on itself. The slab was cut from the crystal at rev-vdW-DF2's lattice (a = 3.497 Å), and is 6.1 Å thick, with its lowest 50% of atoms held. It's a magnet in rev-vdW-DF2, with up to 0.7 μB on an atom, and the learned potentials that proposed its structures take no spin. In rev-vdW-DF2's tests of this slab with Cl, CO and an adatom, a finer k-mesh than the energies' moved an energy of adsorption by up to 0.01 eV (0.8%), a wider cell (where the site was the same) by 0.007 eV (0.4%), and more held layers by 0.01 eV (0.6%), where the percentages are of those energies' mean size. r²SCAN+rVV10 makes the clean slab a stronger magnet than rev-vdW-DF2 does (0.81 μB an atom against 0.65), and can stand apart on it: counted from CH₄ and H₂, it puts a C atom 0.48 eV higher, against at most 0.13 on the pure metals without spin.", "method": "Plane-wave PAW DFT in our DFT code. rev-vdW-DF2 made the structures and vibrations, from starts that learned potentials proposed, and r²SCAN+rVV10, optB88-vdW and RPBE are single points on those structures. optB88-vdW is close kin to rev-vdW-DF2, so their agreement shows little, and RPBE has no dispersion, so it binds large fragments too weakly. A star marks what is adsorbed. Each fragment is alone in its cell on a clean face, where a film that grows is crowded and rough. Energies are electronic, with no zero-point energy unless they say so. The slab is Ni64, with its lowest 32 atoms held, in a cell of 0.85 nm² by 22.5 Å, with a dipole correction. Its k-mesh is 2×2 shifted for structures and 3×3 shifted for energies, which are extrapolated from a Gaussian smearing of 0.2 eV. Each energy had a search for lower electronic states. rev-vdW-DF2's also tested for a magnet, and the other methods have spin only where it found one. Wavenumbers are with the slab held still, so by the reduced mass the stretch of a bond to one of its atoms is too low, by up to about half where that atom is much the lighter. Reactants and products are each at their lowest found, and apart, from runs that aren't among those timed here. Atoms count as bonded within 1.22 times the sum of their covalent radii plus 0.1 Å, and hollows of different stacking aren't told apart.", "search": "The learned potential PET-MAD began 18 scans and 40 guesses with the bonds half made, and refined the lowest, which it also tried at 24 other places. Another learned potential climbed from 32 copies of the lowest tops. DFT tried 2 of the lowest paths, and a lower one may exist. Moves between sites and conformers are taken to be faster than the step. One calculator jumped between all these structures, which is the likely cause of any warning on its trajectory's energy.", "known_errors": ["Against 15 barriers of small molecules on Ru, Rh, Ir and NiAl, derived from measurements (three are those of functionals that match molecular beams, one of them RPBE), the mean absolute error was 0.41 eV (46% of the mean size) in rev-vdW-DF2, 0.50 (55%) in r²SCAN+rVV10, 0.35 (39%) in optB88-vdW and 0.16 (18%) in RPBE. On average rev-vdW-DF2 put the 7 from the gas 0.56 eV (77%) too low, the 5 splittings on the surface 0.29 eV (31%) too low and the 3 recombinations 0.28 eV (22%) too high. In rev-vdW-DF2, 29 differences between them of over 0.2 eV (0.87 on average) were 58% off, and 86% had the right sign. So rev-vdW-DF2 missed our pass mark (0.2 eV and 25%, with differences under 50% off and 85% right in sign). RPBE met it. Trends between faces are barely tested. No measured case had a halogen, a precursor or a large ligand, or was on Mo or a silicide.", "In all 26 whole reactions that were checked against tabulated enthalpies (of metal halides, carbonyls and RuO₄), all four methods put the way from the gaseous precursor to the film too far uphill, by a mean 1.6 to 1.9 eV a molecule (47% to 57% of the mean size). Their spread doesn't show this error, and how it's shared among the steps is unknown.", "A random 162 steps were searched again on PET-MAD alone, about three times as hard and from another seed. In rev-vdW-DF2 its top was over 0.1 eV lower (about 14% of a typical barrier) in 24, and that much higher in 11. Only 10 of the lower ones were converged saddles that lead to the products, and those were at most 0.5 eV lower.", "As a test of the program alone, VASP made r²SCAN+rVV10 single points on the same structures for 1099 steps of smaller fragments without spin. Its barriers differed from our DFT code's by a mean 0.004 eV (0.6% of their mean size), and by at most 0.03."], "outcome": "The top is a saddle that was converged on DFT's forces, with a negative curvature along its mode. DFT relaxations from its two sides gave the structures before and after it. Those could stop at 0.05 eV/Å, so either may be a shelf and no true minimum.", "top_above_the_reactants_eV": {"rev-vdW-DF2": 0.23, "r²SCAN+rVV10": 0.29, "optB88-vdW": 0.26, "RPBE": 0.24, "range": "0.06 eV, 24% of their mean size (0.06 eV without RPBE)"}, "reaction_energy_eV": {"rev-vdW-DF2": 0.14, "r²SCAN+rVV10": 0.21, "optB88-vdW": 0.16, "RPBE": 0.14, "range": "0.07 eV, 43% of their mean size (0.07 eV without RPBE)", "signs": "agree"}, "rates": {"about": "By transition-state theory, at kT/h over the highest in free energy of the top and the two sides, with no tunnelling, diffusion or count of equivalent paths. Where two fragments meet, a constant is per site, and is to be multiplied by both coverages. The adsorbate's atoms vibrate harmonically on a rigid slab, with imaginary modes and those under 50 cm⁻¹ raised to that, which understates the entropy of what is loosely bound.", "°C": [200, 300, 400], "forward": {"rev-vdW-DF2_zero_point_change_to_the_top_eV": -0.06, "rev-vdW-DF2_prefactor_over_the_top_at_300_°C_per_s": "9.5e+12", "log10_rate_constant_per_s": {"rev-vdW-DF2": [11.0, 11.4, 11.7], "r²SCAN+rVV10": [10.4, 10.9, 11.3], "optB88-vdW": [10.8, 11.2, 11.5], "RPBE": [10.9, 11.3, 11.6], "range": [0.6, 0.5, 0.4], "range_without_RPBE": [0.6, 0.5, 0.4]}}, "backward": {"rev-vdW-DF2_zero_point_change_to_the_top_eV": -0.04, "rev-vdW-DF2_prefactor_over_the_top_at_300_°C_per_s": "9.1e+12", "log10_rate_constant_per_s": {"rev-vdW-DF2": [12.4, 12.5, 12.6], "r²SCAN+rVV10": [12.5, 12.6, 12.7], "optB88-vdW": [12.3, 12.5, 12.6], "RPBE": [12.3, 12.5, 12.6], "range": [0.2, 0.1, 0.1], "range_without_RPBE": [0.2, 0.1, 0.1]}}}, "in_rev-vdW-DF2": {"apart": {"NiHCl*": "Ni to 3 Ni; Cl to 1 Ni; H to 1 Ni", "NiCl*": "Ni to 3 Ni; Cl to 1 Ni", "H*": "H to 3 Ni"}, "along_the_path": {"before": {"eV_against_the_top_on_the_structures_mesh": -0.22, "parting_Ni1–H3_Å": 1.6, "bonded": "Ni to 3 Ni; Cl to 1 Ni; H to 1 Ni"}, "top": {"eV_against_the_top_on_the_structures_mesh": 0.0, "parting_Ni1–H3_Å": 2.29, "bonded": "Ni to 3 Ni; Cl to 1 Ni; H to 2 Ni"}, "after": {"eV_against_the_top_on_the_structures_mesh": -0.08, "parting_Ni1–H3_Å": 2.93, "bonded": "Ni to 3 Ni; Cl to 1 Ni; H to 3 Ni"}}, "at_the_top": {"bonds_to_the_slab_Å": {"Ni1–Ni(s)": [2.26, 2.34, 2.41], "Cl2–Ni(s)": [2.31], "H3–Ni(s)": [1.61, 1.73]}, "own_bonds_Å": {"Ni1–Cl2": 2.16}, "bader_charge_e": -0.38, "bader_charges_e": {"Ni1": 0.31, "Cl2": -0.47, "H3": -0.22}, "work_function_eV": {"clean": 5.33, "with_it": 5.25}, "d_band_centre_of_the_bonded_atoms_when_clean_eV": -1.46, "moment_of_the_cell_μB": {"clean": 41.45, "with_it": 41.78}, "largest_move_of_a_slab_atom_Å": 0.17, "wavenumbers_cm-1": "507i 55 72 113 164 207 298 797 1326", "structure_Å": "Ni1 0.00 0.00 1.79; Cl2 -0.15 2.06 2.41; H3 1.02 -1.94 1.14; Ni(s) -0.13 -1.67 0.05; Ni(s) -1.40 0.46 -0.03; Ni(s) 1.18 0.49 -0.08; Ni(s) -0.12 2.61 0.17; Ni(s) 2.35 -1.66 0.07"}}, "run_times": ["a search for a fragment's poses with the learned potential PET-MAD (67 atoms): 115 s on 16 vCPUs (AMD EPYC).", "a search for a step's saddles with the learned potential PET-MAD (67 atoms): 865 s on 16 vCPUs (Intel Xeon).", "rev-vdW-DF2 search for a saddle and its ends in our DFT code, with the learned potential PET-MAD choosing the steps (67 atoms): 793 s on 16 vCPUs (AMD EPYC).", "rev-vdW-DF2 relaxation of a slab in our DFT code (64 atoms): 78 s on 16 vCPUs (AMD EPYC).", "rev-vdW-DF2 single point on a slab in our DFT code, with a search for lower electronic states, 3 runs (64 to 67 atoms): 145 to 197 s each on 16 vCPUs (AMD EPYC, Intel Xeon).", "r²SCAN+rVV10 single point on a slab in our DFT code, with a search for lower electronic states, 2 runs (64 to 67 atoms): 517 to 550 s each on 16 vCPUs (AMD EPYC, Intel Xeon).", "optB88-vdW single point on a slab in our DFT code, with a search for lower electronic states, 2 runs (64 to 67 atoms): 158 to 176 s each on 16 vCPUs (AMD EPYC).", "RPBE single point on a slab in our DFT code, with a search for lower electronic states, 2 runs (64 to 67 atoms): 126 to 316 s each on 16 vCPUs (AMD EPYC, Intel Xeon).", "searches for saddles and their ends with a learned potential, and not DFT (67 atoms): 13 s on one shared H100.", "rev-vdW-DF2 force constants of an adsorbate by finite differences in our DFT code (67 atoms): 653 s on 16 vCPUs (Intel Xeon)."]}